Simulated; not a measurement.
{"formula": "BiInS3", "space_group": "P2_1/m", "property": "point defect", "of": {"defect": "Bi on In's site"}, "method": {"name": "DD-RSH-CAM supercell at one k-point, with the atoms held where r²SCAN+rVV10 left them after a search in PBEsol, and corrected for its size", "program": "VASP 6.6.1, with our DFT code for the band gap and the permittivities, and pydefect 0.10.1 for the correction", "known_error": "This sort of defect wasn't checked systematically, but donors' levels deeper than 0.1 eV were 0.4 eV from measured ones on average, and anion vacancies' 0.2 eV."}, "notes": ["Charges from +2 to 0 were calculated, in a supercell of 50 atoms whose images lie 10.2 Å apart. There, at one mean-value k-point, away from Γ, VASP relaxed ten defect structures with PBEsol, and then, with r²SCAN+rVV10, the best at each charge that the defect held. A relaxation stops, often at its first step in the second functional, once it is predicted to gain under 4 meV more in the first or 8 meV in the second, and that gain is counted. One that runs out of steps may have up to 50 meV left. The size correction (after Kumagai and Oba) uses a static permittivity of 14 to 48 by axis.", "Only the nearest neighbours are listed, so longer bonds may be left out.", "The remaining notes are on the crystal's structure and ground state.", "Without spin–orbit coupling, the gap in r²SCAN+rVV10 of a compound of Pb, Bi or Po can be far wider than the real one, as it is in PbTe and Bi₂Te₃.", "With spin–orbit coupling a gap in r²SCAN+rVV10 is usually too narrow, so it needn't be nearer the real one than the gap without."], "caution": "Some of these results are doubtful; see the notes after them.", "values": {"host_band_gap_eV": 2.08, "stable_charges": null, "transition_levels": null}, "structure": {"cell": {"a": 6.535, "b": 3.887, "c": 9.791, "beta": 92.66}, "sites": [["Bi", "2e", 0.1092, 0.25, 0.3512], ["In", "2e", 0.7436, 0.25, 0.9946], ["S", "2e", 0.0713, 0.25, 0.851], ["S", "2e", 0.4269, 0.25, 0.1474], ["S", "2e", 0.748, 0.25, 0.4799]], "relaxed_in": "r²SCAN+rVV10", "starting_structure": "a calculated one from the Materials Project"}, "ground_state": {"method": "r²SCAN+rVV10", "program": "our DFT code", "energy_above_hull_meV_per_atom": 29, "magnetic_order": "none"}, "notes_on_the_results": {"notes": ["VASP then ran DD-RSH-CAM on two of the defect's structures and on the perfect cell, with the atoms held. Those are the states that were stable in r²SCAN or might become so, and the hybrid hasn't tested any other charge. The valence-band top is the perfect cell's highest level, moved by r²SCAN's step from its k-point to the true top, and the gap of 2.1 eV is DD-RSH-CAM's by our DFT code. These values leave out spin–orbit coupling, which narrows the ground state's gap by 0.50 eV. DD-RSH-CAM's share of exact exchange falls from 100% at short range to 11% at long range, which is the inverse of the crystal's electronic permittivity, and is half way between at 0.4 Å.", "A charge of +2 isn't counted, since its last carriers are probably the band's own, which only so small a cell holds near the defect.", "As the Fermi level rises through the gap, the defect's charge seems to go from +2 to 0. (+2/0) isn't settled: at a charge of +1, not every starting structure settled in the search for a distortion that traps its electron. Whatever that state's energy, the charges +2 and 0 cross 0.22 eV above the valence-band top and 1.86 eV below the conduction-band bottom. The charge of 0 may not be stable at all, since the state at a charge of +1 may lie lower. No negative state was found to be stable in the gap.", "Counting from the valence-band top, the study from r²SCAN+rVV10's energies, in HSE06's gap of 2.0 eV, has no level in the gap.", "At a charge of +2, it has 6 S at 2.67 to 2.77 Å, where In had 6 S at 2.61 to 2.71 Å. At a charge of 0, it has 6 S at 2.74 to 2.85 Å, where In had 6 S at 2.61 to 2.71 Å.", "At a charge of +2 a carrier has a wide orbital, which in so small a cell gains up to 0.19 eV too much by exchange with itself, so it may be bound that much less.", "No run was made at a negative charge, since the search stops where PBEsol shows no level of the defect's own for more electrons, so such a state isn't ruled out. Not every starting structure settled in the search for a distortion that traps an electron at a charge of +2, so a lower state at a charge of +1 may have been missed.", "The remaining notes are on the crystal's structure and ground state.", "The crystal lies 29 meV per atom above another structure of this formula, one built by analogy with a form of InSbS₃, in space group Pnma."]}, "run_times": {"this_property": ["Our DFT code, r²SCAN DFPT permittivity and Born charges with their ground state (10 atoms, 60 k-points, further k-points of its own for the field's response): 39 s on 16 vCPUs (AMD EPYC).", "Our DFT code, RPA@r²SCAN dielectric matrix at one q-point with its ground state (10 atoms, 2 k-points, 1,036 empty bands, 150 eV screening cutoff): 19 s on 16 vCPUs (AMD EPYC).", "Our DFT code, DD-RSH-CAM single point (10 atoms, 36 k-points): 67 s on 16 vCPUs (AMD EPYC).", "Our DFT code, DD-RSH-CAM's screened stand-in single point with band energies (10 atoms, 36 k-points, bands at 5 k-points): 90 s on 16 vCPUs (AMD EPYC).", "Our DFT code, r²SCAN single point, 2 runs (10 atoms): 7 s (36 k-points) and 39 s (150 k-points) on 4 vCPUs.", "Our DFT code, r²SCAN single point with band energies (10 atoms, 36 k-points, bands at 102 k-points): 7 s on 16 vCPUs (Intel Xeon).", "Our DFT code, r²SCAN single point with band energies, 4 runs (10 atoms): from 8 s (72 k-points, bands at 4 k-points) to 15 s (36 k-points, bands at 46 k-points) on 4 vCPUs (Intel Xeon), summing to 48 s.", "Our DFT code, HSE06 single point with band energies (10 atoms, 36 k-points, bands at 5 k-points): 73 s on 16 vCPUs (AMD EPYC).", "Our DFT code, r²SCAN DFPT Γ-point phonons, permittivity and Born charges with their ground state (10 atoms, 60 k-points, further k-points of its own for the field's response): 84 s on 4 vCPUs (AMD EPYC 9R45).", "pydefect, finite-size charge corrections, 8 runs: 2 to 3 s each on 4 vCPUs, summing to 17 s.", "Its runs, timed or not, include those on the perfect crystal, and the semilocal search for the defect's structures."]}}